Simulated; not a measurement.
{"formula": "CsCu2Cl3", "space_group": "Cmcm", "property": "Seebeck coefficient against doping and temperature", "of": {"carriers": "holes"}, "method": {"name": "Boltzmann equation at a constant relaxation time, on HSE06's bands with spin–orbit coupling", "program": "The DFT code and BoltzTraP2 26.3.1", "known_error": "In our only tests with gaps over 1 eV in r²SCAN, on three oxides and TiCoSb, whose gaps reach 2.2 eV, it fell short of all 14 measured coefficients, typically by a third. Our tests had bands that were fitted to HSE06's levels at fewer k-points."}, "notes": ["Each mass is that of one parabolic band with as many holes and the same conductivity or Seebeck coefficient.", "The values without an axis are for grains of all orientations side by side.", "While one sign of carrier conducts, the coefficient depends on how the relaxation time changes with energy, and not on its length. The second set of values has scattering in proportion to the density of states, which in doped crystals missed measurements by more, nearly always falling short, and sometimes had the wrong sign.", "Doping only moves the Fermi level in the static crystal's bands, which is crude at 10²¹ per cm³. Phonon drag and polarons are left out, and whether the crystal can be so doped or so heated isn't calculated.", "The remaining notes are on the crystal's structure and ground state.", "A real form can lie above another if it is made at high pressure or temperature. DFT can also misrank two forms, as r²SCAN puts rutile above anatase, and hcp Co above bcc.", "r²SCAN binds monovalent Cu in halides too weakly against divalent Cu and the metal, by 0.3 to 0.5 eV for each Cu atom in our tests against measurement. So it makes the real CuCl, CuBr and CuI unstable, and halides with less Cu too stable.", "r²SCAN+rVV10 puts Cu's and Ag's filled d levels too high, so such a compound's gap is typically 1 to 2 eV too narrow, and can close."], "caution": "Some of these results are doubtful; see the notes after them.", "structure": {"cell": {"a": 9.677, "b": 11.539, "c": 5.308}, "sites": [["Cs", "4c", 0, 0.1798, 0.25], ["Cu", "8e", 0.3352, 0, 0], ["Cl", "4c", 0, 0.6112, 0.25], ["Cl", "8g", 0.2177, 0.8745, 0.25]], "relaxed_in": "r²SCAN+rVV10", "starting_structure": "a measured one from the Crystallography Open Database"}, "values": {"net_doping_per_cm3": [1e+18, 1e+19, 1e+20, 1e+21], "seebeck_coefficient_microvolt_per_K": {"300 K": [731, 533, 338, 167], "600 K": [831, 632, 435, 242], "900 K": [872, 673, 475, 278]}, "seebeck_coefficient_with_scattering_by_density_of_states_microvolt_per_K": {"300 K": [650, 452, 258, 97], "600 K": [769, 571, 374, 186], "900 K": [823, 625, 427, 233]}, "seebeck_coefficient_by_axis_microvolt_per_K": {"a": {"300 K": [700, 502, 306, 124], "600 K": [806, 608, 410, 220], "900 K": [859, 660, 462, 267]}, "b": {"300 K": [723, 525, 330, 164], "600 K": [867, 669, 471, 283], "900 K": [901, 703, 505, 307]}, "c": {"300 K": [749, 551, 357, 185], "600 K": [830, 631, 433, 237], "900 K": [866, 668, 469, 271]}}, "conductivity_over_relaxation_time_1e18_per_ohm_m_s": {"300 K": [0.0022, 0.022, 0.21, 1.6], "600 K": [0.0013, 0.013, 0.13, 1.2], "900 K": [0.001, 0.01, 0.1, 0.98]}, "conductivity_over_relaxation_time_by_axis_1e18_per_ohm_m_s": {"a": {"300 K": [0.0019, 0.019, 0.18, 1.2], "600 K": [0.00087, 0.0087, 0.085, 0.75], "900 K": [0.00063, 0.0063, 0.063, 0.59]}, "b": {"300 K": [0.00095, 0.0095, 0.091, 0.66], "600 K": [0.00065, 0.0065, 0.065, 0.62], "900 K": [0.00061, 0.0061, 0.061, 0.6]}, "c": {"300 K": [0.0037, 0.037, 0.36, 2.9], "600 K": [0.0024, 0.023, 0.23, 2.2], "900 K": [0.0018, 0.018, 0.18, 1.8]}}, "fermi_level_below_the_valence_band_top_eV": {"300 K": [-0.16, -0.1, -0.04, 0.03], "600 K": [-0.39, -0.27, -0.15, -0.03], "900 K": [-0.64, -0.46, -0.28, -0.09]}, "conductivity_mass_in_electron_masses": {"300 K": [13, 13, 14, 18], "600 K": [22, 22, 22, 24], "900 K": [28, 28, 28, 29]}, "seebeck_mass_in_electron_masses": {"300 K": [6.3, 6.3, 6.4, 7.1], "600 K": [6.8, 6.8, 6.8, 6.8], "900 K": [6.2, 6.2, 6.2, 6.1]}, "highest_power_factor_over_relaxation_time_1e10_W_per_m_K2_s": {"300 K": 4.5, "600 K": 6.9, "900 K": 7.6}, "doping_at_that_power_factor_per_cm3": {"300 K": 1e+21, "600 K": 1e+21, "900 K": 1e+21}, "seebeck_coefficient_at_that_power_factor_microvolt_per_K": {"300 K": 167, "600 K": 242, "900 K": 278}, "gap_of_these_bands_eV": 3.69}, "ground_state": {"method": "r²SCAN+rVV10", "program": "dft", "energy_above_hull_meV_per_atom": 32, "magnetic_order": "none"}, "notes_on_the_results": {"notes": ["The holes are so heavy that they may hop rather than move in bands, which the calculation assumes.", "HSE06's levels were calculated at every k-point. A rough fit to them, from r²SCAN's bands, served only to choose the first of those k-points.", "The bands have a gap of 3.69 eV, against a gap of 2.32 eV in r²SCAN with spin–orbit coupling.", "Within 0.3 eV of their top, the valence bands have maxima at Γ (one valley), at Γ (one valley, 0.10 eV lower), at the zone-boundary point k = (0, 0, 0.5) (one valley, 0.14 eV lower) and at the zone-boundary point k = (0, 0, 0.5) (one valley, shared by 2 bands, 0.18 eV lower). Here k is in the reciprocal axes of the conventional cell. Valleys with a barrier of under 15 meV between them count as one. Where two bands cross, the interpolation can make the crossing look like a valley.", "The sums count the calculated bands' states within 1.2 eV of the band edges, with BoltzTraP2's limit on the Fermi function's argument (fd._FD_XMAX) set to 60. For the second set, our script finds the mean squared velocity at each energy in bins of 0.005 meV, on up to eight randomly shifted k-meshes.", "BoltzTraP2 interpolated the bands from 91 k-points that symmetry leaves distinct, and misses further points near the edges by about 1 meV. As a check, the sums were repeated with those further points in the interpolation, with other random shifts. That changes the given tables of Seebeck coefficients and conductivities by 1% or less, with a coefficient's size taken as at least 86 μV/K and at most 500.", "The highest power factor is sought among the dopings of 10¹⁷ to 10²¹ per cm³ that give the coefficient the carriers' own sign, and leave the Fermi level within 0.5 eV of the gap. At 300, 600 and 900 K it is still rising at one of those limits.", "The remaining notes are on the crystal's structure and ground state.", "Its volume ends 6% smaller than in the measured structure from which it began, which is beyond the usual error.", "The crystal lies 32 meV per atom above another structure of this formula, one built by analogy with a form of CsCu₂BrCl₂, in space group P-1."]}, "run_times": {"this_property": ["r²SCAN single point, 2 runs (12 atoms): 9 s (32 k-points) and 21 s (128 k-points) on 4 vCPUs (AMD EPYC).", "r²SCAN single point with band energies, 2 runs (12 atoms, 32 k-points): 10 s (bands at 4 k-points) and 27 s (bands at 56 k-points) on 4 vCPUs (AMD EPYC).", "r²SCAN+SOC single point with band energies, 4 runs (12 atoms, 32 k-points): from 9 s (bands at 8 k-points) to 23 s (bands at 47 k-points) on 16 vCPUs, summing to 63 s.", "Gaussian-process model of a hybrid's correction to the bands, 4 runs: 2 s each on 4 vCPUs (AMD EPYC), summing to 8 s.", "HSE06+SOC single point with band energies, 3 runs (12 atoms, 16 k-points, light settings): from 1.8 min (bands at 12 k-points) to 5.5 min (bands at 18 k-points) on 16 vCPUs, summing to 9.5 min.", "HSE06+SOC single point with band energies, 3 runs (12 atoms, 16 k-points, light settings): from 4.7 min (bands at 4 k-points) to 12 min (bands at 53 k-points) on 16 vCPUs (Intel Xeon), summing to 28 min.", "BoltzTraP2, band interpolation and Boltzmann transport, 2 runs (12 atoms, 14 bands): 14 s (111 irreducible k-points) and 17 s (91 irreducible k-points) on 4 vCPUs (AMD EPYC).", "BoltzTraP2, band interpolation and search for valleys (12 atoms, 14 bands, 91 irreducible k-points): 3 s on 4 vCPUs (AMD EPYC).", "Together these used 10 vCPU-hours."]}}